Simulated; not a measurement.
{"formula": "LaRhAsN", "space_group": "P4/nmm", "property": "Bader charges", "method": {"name": "r²SCAN, with Bader's analysis of the density", "program": "our DFT code", "known_error": "In our tests on over 100 crystals, our DFT code's and VASP's mean charges of an element differed by 0.01 e in the median, and by about 0.3 e at most, in perchlorates, where our DFT code's match a calculation with all the electrons."}, "notes": ["A Bader charge is not an oxidation state: in a salt it's usually smaller, and in an alloy it also counts how the atoms share the space.", "Our own script averages the atoms' charges, and gives any maximum of the density on a bond between two like atoms of a non-metal or metalloid to those atoms.", "Electrons between the atoms, as in an electride, count as an atom's unless the density has a maximum there."], "caution": "The crystal's structure or ground state is in some doubt; see the notes after the results.", "values": {"mean_charges_e": {"La": 1.76, "Rh": -0.34, "As": 0.24, "N": -1.65}, "mean_basin_volumes_Å3": {"La": 20.5, "Rh": 17.1, "As": 15.1, "N": 15.5}}, "structure": {"origin_choice": 2, "cell": {"a": 3.984, "c": 8.604}, "sites": [["La", "2c", 0.25, 0.25, 0.3441], ["Rh", "2a", 0.75, 0.25, 0], ["As", "2c", 0.25, 0.25, 0.8389], ["N", "2c", 0.25, 0.25, 0.6211]], "relaxed_in": "r²SCAN", "starting_structure": "a calculated one from the Alexandria database"}, "ground_state": {"method": "r²SCAN", "program": "our DFT code", "energy_above_hull_meV_per_atom": 0, "magnetic_order": "ferromagnetic", "kind_of_order_is_decided_in_this_method": false}, "notes_on_the_results": {"notes": ["The remaining notes are on the crystal's structure and ground state.", "The magnetic order is undecided, since the lowest states are too close to rank with confidence. DFT often gives a metal weak moments that the real one lacks, so this one's may not be real."]}, "run_times": {"this_property": ["Our DFT code, r²SCAN single point with Bader charges (8 atoms, 648 k-points, spin-polarised): 61 s on 4 vCPUs (AMD EPYC)."]}}